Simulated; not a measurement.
{"formula": "Tl2(IO3)3", "space_group": "P-1", "property": "point defect", "of": {"defect": "N on O's site", "site": ["O", "2i", 0.4665, 0.6195, 0.8097]}, "method": {"name": "r²SCAN supercell at one k-point, searched from several starting structures in PBEsol, corrected for its size, and set against HSE06's band edges", "program": "VASP 6.6.1, with our DFT code for the band edges and the permittivity, and pydefect 0.10.1 for the correction", "known_error": "Twenty-four acceptors' levels were 0.26 eV from measured ones on average, and mostly too deep; formation energies were 0.5 eV off for Schottky and Frenkel pairs, nearly all in halides, and a like calculation of neutral oxygen vacancies was 0.8 eV off."}, "notes": ["The remaining notes are on the crystal's structure and ground state.", "The gap in r²SCAN is typically 20 to 30% too narrow, by our tests."], "caution": "Some of these results are doubtful; see the notes after them.", "values": {"host_band_gap_eV": 2.96, "stable_charges": [3, 2, -1], "further_charges_may_be_stable": true, "transition_levels": [{"charges": "+3/+2", "above_valence_band_eV": 0.46, "below_conduction_band_eV": 2.5}, {"charges": "+2/-1", "above_valence_band_eV": 1.63, "below_conduction_band_eV": 1.33}], "formation_energy_with_fermi_level_at_valence_band_top_eV": {"+3": 1.53, "+2": 1.99, "+1": 3.71, "0": 5.24, "-1": 6.87}, "formation_energy_with_fermi_level_in_mid_gap_eV": 4.95, "growth_for_these_energies": {"chemical_potentials_from_elements_at_0_K_eV": {"N": -1.03, "O": -0.09}, "in_equilibrium_with": ["N₂ gas at 1000 K and 1 bar", "solid Tl(IO₃)₃ from the Materials Project", "solid Tl₆IO₁₂ from Alexandria"]}, "unpaired_electrons": {"+3": 0, "+2": 1, "-1": 0}, "capture_of_a_carrier": {"charge_before": -1, "captures": "hole", "zero_phonon_line_eV": 1.63, "relaxation_energy_eV": 0.81, "mean_phonon_energy_meV": 55, "huang_rhys_factor": null, "classical_barrier_to_nonradiative_capture_eV": 0.21, "emission_peak_if_radiative_eV": 0.82, "emission_width_at_300_K_eV": 0.56}}, "structure": {"cell": {"a": 7.129, "b": 7.147, "c": 10.664, "alpha": 87.61, "beta": 72.51, "gamma": 72.22}, "sites": [["Tl", "1a", 0, 0, 0], ["Tl", "1e", 0.5, 0.5, 0], ["Tl", "2i", 0.1652, 0.0381, 0.5979], ["I", "2i", 0.034, 0.5246, 0.8108], ["I", "2i", 0.4129, 0.4474, 0.3686], ["I", "2i", 0.4463, 0.9645, 0.1926], ["O", "2i", 0.0426, 0.5487, 0.3213], ["O", "2i", 0.081, 0.2112, 0.1817], ["O", "2i", 0.1577, 0.5466, 0.0491], ["O", "2i", 0.2859, 0.1461, 0.8118], ["O", "2i", 0.3219, 0.8375, 0.326], ["O", "2i", 0.3384, 0.5608, 0.61], ["O", "2i", 0.4145, 0.1987, 0.4112], ["O", "2i", 0.4335, 0.827, 0.0536], ["O", "2i", 0.4665, 0.6195, 0.8097]], "relaxed_in": "r²SCAN", "starting_structure": "a calculated one from the Materials Project"}, "ground_state": {"method": "r²SCAN", "program": "our DFT code", "energy_above_hull_meV_per_atom": 0, "magnetic_order": "none"}, "notes_on_the_results": {"notes": ["Charges from +3 to −1 were calculated, in a supercell of 84 atoms whose images lie 11.5 Å apart. There, at one mean-value k-point, away from Γ, VASP relaxed 20 defect structures with PBEsol, and then, with r²SCAN, the best at each charge that the defect held. A relaxation stops, often at its first step in the second functional, once it is predicted to gain under 4 meV more in the first or 8 meV in the second, and that gain is counted. One that runs out of steps may have up to 50 meV left. The size correction (after Kumagai and Oba) uses a static permittivity of 11.2 to 18.8 by axis. Of three sites it is on the one that is lowest at a charge of −1, by 0.33 and 0.47 eV in PBEsol. Its other charges were started only there, and on another site its levels may differ. Of the nine sites that O has, only three were calculated.", "Aligned by the mean electrostatic potential, HSE06's valence-band top lies 0.41 eV below r²SCAN's, and its conduction-band bottom 0.30 eV above r²SCAN's, whose gap is 2.26 eV with the supercell's settings. These values leave out spin–orbit coupling, which hardly changes the ground state's gap. Unless it is said below, a deep level stays put while those edges move, so its depth changes by that edge's shift.", "The level (+2/−1) takes more than one electron at once, but there the charge +1 lies 0.10 eV higher and 0 lies 0.00 eV higher, so near that a negative U isn't shown.", "At a charge of −1, it has 1 O at 1.22 Å and 1 Tl at 2.30 Å, where O had 1 I at 1.85 Å and 1 Tl at 2.22 Å (of which 1 I is now 2.48 Å away), and lies 0.4 Å off the site, and 2 O atoms have moved 2.2 to 2.4 Å towards the defect's site. At a charge of +2, with one unpaired electron and 78% of the atoms' spin on one N and one O, it has 1 O at 1.23 Å, where O had 1 I at 1.85 Å and 1 Tl at 2.22 Å (of which 1 Tl is now 2.47 Å away and 1 I is now 2.43 Å away), and lies 0.5 Å off the site, and one O atom has moved 2.4 Å towards the defect's site. At a charge of +3, it has 1 O at 1.19 Å, where O had 1 I at 1.85 Å and 1 Tl at 2.22 Å (of which 1 Tl is now 2.49 Å away and 1 I is now 2.34 Å away), and lies 0.6 Å off the site, and one O atom has moved 1.7 Å towards the defect's site.", "By these energies the crystal can't form from I₂ and O₂ at 1000 K and 1 bar (−1.06 eV for I and −1.10 eV for O), so the growth that needs the least of those gases is taken, whether or not it is the best.", "At a charge of −1 the defect can capture a hole from the valence-band top, which frees 1.63 eV. The atoms then move, by 5.6 amu^½ Å in mass-weighted distance, and give 0.81 eV to phonons, so the emission peaks at 0.82 eV. Of that relaxation, 0.25 eV is the correction for the cell's size, mostly for the ions' polarisation beyond it. The motion and its forces are only those within the cell. By the forces that set off that motion, the phonons' mean energy is 55 meV, and so the Huang–Rhys factor is 15. That makes the band 0.50 eV wide at half its height in the cold, and 0.56 eV at 300 K. The two states' parabolas cross 0.21 eV up, which is the classical barrier to capture without light. Any error in HSE06's gap passes into these energies. This capture is at the level (0/−1), 1.63 eV above the valence-band top and 1.33 eV below the conduction-band bottom. That isn't among the levels above, since the state at a charge of 0 misses being stable by 0.00 eV where it comes nearest. In that state, with one unpaired electron and 83% of the atoms' spin on one N and one O, it has 1 O at 1.23 Å and 1 Tl at 2.31 Å, where O had 1 I at 1.85 Å and 1 Tl at 2.22 Å (of which 1 I is now 2.33 Å away), and 2 O atoms have moved 2.2 to 2.3 Å towards the defect's site. Stiff modes rule the phonons' mean energy, and far softer ones the atoms' motion, so that Huang–Rhys factor can't be trusted. The hole is taken from its band's edge, though by this method it first traps itself in this crystal, by 0.83 eV, which would lower the zero-phonon line by as much. In our tests in GaN, this method's emission peaks were 0.15 to 0.9 eV too low.", "By this method, the last hole at a charge of +3 is bound hardly more deeply, if at all, than one that traps itself in the perfect crystal, which gains 0.83 eV with its self-interaction avoided. So it may belong or pass to the host, and that charge may not be stable. Only the nearest neighbours are listed, so longer bonds may be left out. In such a compound of Tl, HSE06's gap may be too wide as well as too narrow, and the levels' depths err with it. The edges' error also passes into the formation energies of charged states, and of those with a shallow or localised carrier."]}, "run_times": {"this_property": ["Our DFT code, r²SCAN single point, 2 runs (28 atoms): 10 s (24 k-points) and 15 s (90 k-points) on 16 vCPUs.", "Our DFT code, HSE06 single point with band energies (28 atoms, 24 k-points, bands at 5 k-points): 4.7 min on 32 vCPUs (Intel Xeon).", "Our DFT code, r²SCAN single point with band energies (28 atoms, 48 k-points, bands at 4 k-points): 11 s on 16 vCPUs (AMD EPYC).", "Our DFT code, r²SCAN DFPT Γ-point phonons, permittivity and Born charges with their ground state (28 atoms, 32 k-points, further k-points of its own for the field's response): 96 s on 16 vCPUs (AMD EPYC).", "pydefect, finite-size charge corrections, 22 runs: 2 to 3 s each on 4 vCPUs, summing to 52 s.", "Its runs, timed or not, include those on the perfect crystal, and any on an element, but not those behind its hull of competing phases."]}}